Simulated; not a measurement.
{"formula": "La4Co2Sn", "space_group": "Cc", "property": "plasma frequency and Fermi velocity", "method": {"name": "r²SCAN", "program": "The DFT code and BoltzTraP2 26.3.1", "known_error": "In our tests on 28 metals, its plasma frequencies missed the measured ones by 13% in the median and were mostly too high, most of all in the magnets Fe and FeSn, at 1.7 and 2.6 times the measured."}, "notes": ["BoltzTraP2 interpolated the bands from 1158 irreducible k-points. The sums over the Fermi surface are at 300 K, without spin–orbit coupling. The plasma frequency is Drude's, unscreened. All electrons are taken to have one mean free path λ, which isn't calculated. Correlations that make electrons heavier are left out.", "The remaining notes are on the crystal's structure and ground state.", "r²SCAN puts the magnetic metals Cr, Fe and Co too low in energy beside many of their compounds, so one that has been made can seem unstable, most of all where that element is among its competing phases."], "caution": "The crystal's structure or ground state is in some doubt; see the notes after the results.", "values": {"plasma_frequency_eV": 0.96, "rms_fermi_velocity_1e5_m_per_s": 1.53, "resistivity_times_mean_free_path_1e-16_ohm_m2": 88.5, "lowest_plasma_frequency_eV": 0.93, "highest_plasma_frequency_eV": 1.01, "resistivity_times_mean_free_path_along_best_axis_1e-16_ohm_m2": 79.2, "resistivity_times_mean_free_path_along_worst_axis_1e-16_ohm_m2": 95.1}, "structure": {"cell": {"a": 8.396, "b": 16.09, "c": 7.063, "beta": 127.2}, "sites": [["La", "4a", 0, 0.0239, 0], ["La", "4a", -0.0047, 0.4146, 0.6047], ["La", "4a", 0.3109, 0.2839, 0.2212], ["La", "4a", 0.4824, 0.2917, 0.8721], ["Co", "4a", 0.1119, 0.1725, 0.7812], ["Co", "4a", 0.244, 0.408, 0.4811], ["Sn", "4a", 0.3995, 0.1095, 0.5524]], "relaxed_in": "r²SCAN", "starting_structure": "a calculated one from the Alexandria database"}, "ground_state": {"method": "r²SCAN", "program": "dft", "energy_above_hull_meV_per_atom": 147, "magnetic_order": "none"}, "notes_on_the_results": {"notes": ["The plasma frequency is 1.01 eV at 16° from c, 0.94 at 16° from the normal to the bc plane and 0.93 along b, with a root mean square of 0.96. On their own k-mesh, these sums have 0.41 states per eV and atom at the Fermi level.", "The resistivity times λ is 79.2 × 10⁻¹⁶ Ω m² at 4° from [10−1], 92.9 at 8° from [101] and 95.1 along b, with a harmonic mean of 88.5.", "The remaining notes are on the crystal's structure and ground state.", "The crystal's relaxation moved far from the starting structure."]}, "run_times": {"this_property": ["r²SCAN single point with band energies, 8 runs (14 atoms, 128 k-points): from 47 s (bands at 63 k-points) to 3.7 min (bands at 579 k-points) on 16 vCPUs, summing to 18 min.", "BoltzTraP2, band interpolation and Boltzmann transport, 4 runs (14 atoms, 8 bands): from 3 s (63 irreducible k-points) to 7 s (1,158 irreducible k-points) on 4 vCPUs (Intel Xeon), summing to 17 s.", "Together these used 4.9 vCPU-hours."]}}